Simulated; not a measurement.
{"formula": "Cs3AuGe4", "space_group": "Pmmn", "property": "spin–orbit splittings at the band edges", "method": {"name": "r²SCAN with spin–orbit coupling", "program": "dft", "known_error": "In our tests on 11 semiconductors with no atom heavier than tellurium, r²SCAN's split-off energies were typically 5% under the measured ones (in Carrier and Wei, arXiv:cond-mat/0403409), while its gaps are usually too narrow, and its spin splittings have had only one test against measurement (Sakano et al., arXiv:1205.3005)."}, "notes": ["The bands, and so the gap, were made self-consistent with spin–orbit coupling, with no atom moved.", "The crystal has an inversion, which with time reversal keeps every level twofold, so no band's spins are split.", "Coordinates of k are in the reciprocal axes of the conventional cell.", "The remaining notes are on the crystal's structure and ground state.", "In an intermetallic compound, boride, carbide or silicide of a transition metal, the gap in r²SCAN can be too wide as well as too narrow.", "With spin–orbit coupling a gap in r²SCAN is usually too narrow, so it needn't be nearer the real one than the gap without."], "structure": {"origin_choice": 2, "cell": {"a": 7.268, "b": 13.158, "c": 6.162}, "sites": [["Cs", "2a", 0.25, 0.25, 0.0675], ["Cs", "4e", 0.25, 0.0159, 0.6572], ["Au", "2b", 0.25, 0.75, 0.8027], ["Ge", "4e", 0.25, 0.6461, 0.1658], ["Ge", "4f", 0.5636, 0.25, 0.564]], "relaxed_in": "r²SCAN", "starting_structure": "a measured one from the Crystallography Open Database"}, "values": {"r²SCAN_gap_without_the_coupling_eV": 1.1, "r²SCAN_gap_with_the_coupling_eV": 0.99, "valence_top_at": "near k = (0.25, 0.17, 0)", "conduction_bottom_at": "zone-boundary point k = (0.5, 0.5, 0)", "valence_spin_splitting_meV": 0, "valence_spin_splitting_coefficient_α_eV_Å": 0, "conduction_spin_splitting_meV": 0, "conduction_spin_splitting_coefficient_α_eV_Å": 0}, "ground_state": {"method": "r²SCAN", "program": "dft", "energy_above_hull_meV_per_atom": 0, "magnetic_order": "none"}, "notes_on_the_results": {"notes": ["Without the coupling, neither edge is a threefold level that lies clear of the other bands, so no split-off energy is given."]}, "run_times": {"this_property": ["r²SCAN+SOC single point with band energies (16 atoms, 18 k-points, with a search for the band edges over many further k-points): 32 s on 16 vCPUs (AMD EPYC)."]}}